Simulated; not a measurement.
{"formula": "AlN", "space_group": "P6_3mc", "property": "a dopant's or impurity's charge states, levels and formation energy", "of": {"defect": "Ca on Al's site"}, "series": ["Guests on Al's site in AlN (P6_3mc)", "Ca on Al's site in different crystals"], "results": {"r²SCAN": {"method": {"name": "r²SCAN supercell at one k-point, searched from several starting structures in PBEsol, corrected for its size, and set against HSE06's band edges, with the energies of the states that are stable or nearly so from a larger supercell of 156 atoms", "program": "VASP 6.6.1 for the supercells and the alignment of the band edges, and our DFT code for the host's permittivities, gap in HSE06 and competing phases, with our own scripts for the search, the relaxations and the size correction", "known_error": "As it's run here, 23 levels of single acceptors were 0.20 eV from measured ones on average, or 48% of their mean depth, and mostly too deep. It gave no value for 1 more, which may be the harder ones. The tests of the method as it's run here weren't blind: the calculation, and our rules for which values count, were refined after results on those cases had been seen, though nothing was fitted to them. With earlier builds and no larger supercell, a blind test missed our pass mark on 15 acceptors, whose depths were 0.20 eV from measured ones on average (75% of the mean depth), and mostly too large. Localised holes have come out as much as 0.8 eV too deep, which for Zn in Ga₂O₃ was 108% of the measured depth. Formation energies were checked only for 8 interstitial 3d metals in Si, and were 0.43 eV (16%) from measured ones on average, and mostly too low.", "formation_energies": "They are VASP's, all lowered by 0.12 eV, which is our DFT code's difference from it on single points at a charge of −1, each with its own elements. That is because VASP's PAW files here are lighter."}, "values": {"host_band_gap_in_HSE06_eV": 5.6, "stable_charges": [0, -1], "further_charges_may_be_stable": true, "transition_levels": [{"charges": "0/-1", "rests_on": "the carrier's orbital in the distorted cell without it, which avoids self-interaction", "above_valence_band_eV": 1.43, "below_conduction_band_eV": 4.17, "kind": "hole localised at the defect"}], "formation_energy_with_fermi_level_at_valence_band_top_eV": {"0": 3.37, "-1": 4.8}, "formation_energy_with_fermi_level_in_mid_gap_eV": 2.0, "growth_for_these_energies": {"favours_the_defect": "most", "chemical_potentials_from_elements_at_0_K_eV": {"Ca": -1.15, "Al": -2.23}, "in_equilibrium_with": ["N₂ gas at 1000 K and 1 bar", "solid Ca₃Al₃N₅ from the Materials Project"]}, "unpaired_electrons": {"0": 1, "-1": 0}, "capture_of_a_carrier": {"charge_before": 0, "captures": "electron", "zero_phonon_line_eV": 4.17, "relaxation_energy_eV": 0.74, "mean_phonon_energy_meV": 76, "huang_rhys_factor": 9.7, "classical_barrier_to_nonradiative_capture_eV": 3.98, "emission_peak_if_radiative_eV": 3.43, "emission_width_at_300_K_eV": 0.59}}, "bader_charges": {"method": "Bader's partition of r²SCAN's density in our DFT code, on VASP's structures and spins, in units of e. They are usually much smaller than formal charges.", "by_the_cell's_charge": {"−1": {"guest": 1.41, "atom_that_it_replaces": 2.5, "nearest_neighbours": [{"element": "N", "count": 4, "mean_charge": -2.41, "in_the_perfect_crystal": -2.5}]}}}, "second_code": {"method": "Our DFT code repeated the stable states in r²SCAN as single points on VASP's structures and spins, with its own PAW files and its own energies of the elements. It then searched each for a lower electronic state, with the spin free and the atoms held. The structures, the band edges, any change in a larger supercell and any hydrogen-like estimate are taken from the first calculation, so those aren't checked. For a localised carrier only the closed shell at its structure was repeated, since its energy is taken from that.", "levels_above_valence_band": {"(0/−1)": {"VASP_eV": 1.43, "dft_eV": 1.41, "difference_as_percent_of_the_gap": -0.4}}, "formation_energy_from_the_elements_in_mid_gap": {"VASP_eV": 3.2, "dft_eV": 3.08, "difference_as_percent": -3.9}, "search_by_charge": {"−1": "It found no state more than 0.05 eV lower."}}}, "HSE06": {"method": {"name": "HSE06 supercell at one k-point, with the atoms relaxed from where r²SCAN left them after a search in PBEsol, and corrected for its size, with r²SCAN's changes of energy in a larger supercell of 156 atoms", "program": "Our DFT code, after the semilocal runs in VASP 6.6.1, with our own scripts for the search, the relaxations and the size correction", "known_error": "As it's run here, 22 levels of single acceptors were 0.12 eV from measured ones on average, or 29% of their mean depth. It gave no value for 2 more, which may be the harder ones. The tests of the method as it's run here weren't blind: the calculation, and our rules for which values count, were refined after results on those cases had been seen, though nothing was fitted to them. It usually binds a localised hole less deeply than the study in r²SCAN does."}, "values": {"host_band_gap_eV": 5.6, "stable_charges": [1, 0, -1], "further_charges_may_be_stable": true, "transition_levels": [{"charges": "+1/0", "above_valence_band_eV": 0.47, "below_conduction_band_eV": 5.13}, {"charges": "0/-1", "above_valence_band_eV": 1.01, "below_conduction_band_eV": 4.59}], "capture_of_a_carrier": {"charge_before": 0, "captures": "electron", "zero_phonon_line_eV": 4.59, "relaxation_energy_eV": 0.75, "mean_phonon_energy_meV": 75, "huang_rhys_factor": 9.9, "classical_barrier_to_nonradiative_capture_eV": 4.93, "emission_peak_if_radiative_eV": 3.84, "emission_width_at_300_K_eV": 0.59}}}, "DD-RSH-CAM": {"method": {"name": "DD-RSH-CAM supercell at one k-point, with the atoms relaxed from where r²SCAN left them after a search in PBEsol, and corrected for its size, with r²SCAN's changes of energy in a larger supercell of 156 atoms", "program": "Our DFT code, after the semilocal runs in VASP 6.6.1, with our own scripts for the search, the relaxations and the size correction", "known_error": "As it's run here, 20 levels of single acceptors were 0.53 eV from measured ones on average, or 122% of their mean depth, and mostly too deep. We count that as a miss. It gave no value for 4 more, which may be the harder ones. The tests of the method as it's run here weren't blind: the calculation, and our rules for which values count, were refined after results on those cases had been seen, though nothing was fitted to them. Localised holes have come out over 1 eV too deep, which for Li in MgO is over 150% of the measured depth."}, "values": {"host_band_gap_eV": 6.4, "stable_charges": [2, 1, 0, -1], "further_charges_may_be_stable": true, "transition_levels": [{"charges": "+2/+1", "above_valence_band_eV": 0.48, "below_conduction_band_eV": 5.91}, {"charges": "+1/0", "above_valence_band_eV": 1.15, "below_conduction_band_eV": 5.25}, {"charges": "0/-1", "above_valence_band_eV": 1.69, "below_conduction_band_eV": 4.7}], "capture_of_a_carrier": {"charge_before": 0, "captures": "electron", "zero_phonon_line_eV": 4.7, "relaxation_energy_eV": 0.9, "mean_phonon_energy_meV": 77, "huang_rhys_factor": 11.7, "classical_barrier_to_nonradiative_capture_eV": 4.02, "emission_peak_if_radiative_eV": 3.8, "emission_width_at_300_K_eV": 0.65}}}}, "agreement": "The functionals r²SCAN, HSE06 and DD-RSH-CAM agree that this defect can turn negative (an acceptor level), but not on whether it can also turn positive (a donor level): in r²SCAN it is stable at a charge of 0 and −1; in HSE06 at +1, 0 and −1; in DD-RSH-CAM at +2, +1, 0 and −1. A level counts here however deep it is, and needn't dope the crystal. In r²SCAN a state at a disputed charge isn't counted, so that difference may not be real. Further charges may be stable in each. Of the levels that can be compared, (+1/0) differs most: HSE06 and DD-RSH-CAM put it 8% and 18% of the way up their gaps, and differ by 10% of the gap. These results aren't independent: the hybrids start from r²SCAN's structures and spins, or from each other's, and try no other charge, and r²SCAN takes HSE06's band edges.", "formation_energy_from_the_elements_in_mid_gap": {"about": "The guest comes from its element at 0 K, and any atom that it replaces returns to its own, so no compound limits their chemical potentials. The Fermi level is in the middle of HSE06's gap, and each method has its own lowest charge there. The elements have r²SCAN's structures and magnetic orders in each method, but for weak moments and moves worth under 0.05 eV, and any change that r²SCAN found in a larger supercell is added in each. Unless it's noted otherwise, the r²SCAN and rev-vdW-DF2 values are VASP's, shifted by our DFT code's difference from it on single points in r²SCAN. The HSE06 value comes from the same code and supercells as its levels, with no dispersion forces. The rev-vdW-DF2 value comes from single points in VASP on r²SCAN's structures and spins, at each charge within 0.5 eV of the lowest in r²SCAN. HSE06's and rev-vdW-DF2's formation energies haven't been checked against measurements.", "r²SCAN": {"program": "VASP, shifted towards our DFT code", "charge": -1, "energy_eV": 3.08}, "HSE06": {"program": "our DFT code", "charge": -1, "energy_eV": 3.14, "by_charge_with_fermi_level_at_valence_band_top_eV": {"+1": 4.46, "0": 4.93, "−1": 5.94}}, "rev-vdW-DF2": {"program": "VASP, shifted towards our DFT code", "charge": -1, "energy_eV": 2.89}, "agreement": {"on_the_sign": "they agree", "spread_eV": 0.25, "spread_as_percent_of_the_mean_size": 8}}, "explaining_quantities": {"about": "These are for the first supercell, and the charges that came out stable, except those whose energy is only an estimate. Each functional relaxes from the last one's structure, and stops once it's predicted to gain under 8 meV more (16 in r²SCAN, after its first step), so distances may be a few hundredths of an Å off its own minimum, or still the last one's. One k-point can split bonds that should be equal, by as much as 6% for a soft centre in a narrow gap, and so a splitting of that size doesn't show a real distortion. A guest's move off its site may be false too. Orbitals are Kohn–Sham ones at the supercell's one k-point, which misses the band edges, and count from that functional's own valence-band top with no correction for the cell's charge, so they aren't transition levels. The nearest atoms needn't all be bonded.", "host_band_edges_on_r²SCAN's_structure_with_the_mean_potentials_aligned": {"r²SCAN": {"valence_band_top_eV": 0.0, "conduction_band_bottom_eV": 4.91}, "HSE06": {"valence_band_top_eV": -0.65, "conduction_band_bottom_eV": 4.95}}, "host_static_permittivity_in_r²SCAN_principal_values": [7.8, 7.8, 9.2], "r²SCAN": {"moments_and_shares": "within VASP's atomic spheres", "nearest_atoms_of_the_replaced_atom_Å": {"N": [1.89, 1.89, 1.89, 1.9]}, "by_charge": {"0": {"nearest_atoms_Å": {"N": [2.18, 2.19, 2.21, 2.24]}, "guest_off_its_site_Å": 0.14, "largest_move_of_a_host_atom_Å": 0.44, "percent_of_the_trapped_carrier_on_the_guest": 11}, "-1": {"nearest_atoms_Å": {"N": [2.2, 2.2, 2.2, 2.25]}, "guest_off_its_site_Å": 0.04, "largest_move_of_a_host_atom_Å": 0.33, "the_cell's_moment_μB": 0, "highest_filled_orbital": {"eV": 0.38, "percent_on_the_guest": 10}, "lowest_empty_orbital": {"eV": 5.77, "percent_on_the_guest": 1}}}}, "HSE06": {"moments_and_shares": "Hirshfeld's and Voronoi's, in our DFT code", "nearest_atoms_of_the_replaced_atom_Å": {"N": [1.89, 1.89, 1.89, 1.9]}, "by_charge": {"+1": {"nearest_atoms_Å": {"N": [2.15, 2.23, 2.23, 2.24]}, "guest_off_its_site_Å": 0.15, "largest_move_of_a_host_atom_Å": 0.41, "the_cell's_moment_μB": 2, "moment_on_the_guest_μB": 0.14, "highest_filled_orbital": {"eV": 0.04, "percent_on_the_guest": 5}, "lowest_empty_orbital": {"eV": 1.29, "percent_on_the_guest": 8}}, "0": {"nearest_atoms_Å": {"N": [2.16, 2.18, 2.2, 2.24]}, "guest_off_its_site_Å": 0.14, "largest_move_of_a_host_atom_Å": 0.43, "the_cell's_moment_μB": 1, "moment_on_the_guest_μB": 0.07, "highest_filled_orbital": {"eV": 0.16, "percent_on_the_guest": 6}, "lowest_empty_orbital": {"eV": 1.54, "percent_on_the_guest": 8}}, "-1": {"nearest_atoms_Å": {"N": [2.17, 2.17, 2.18, 2.23]}, "guest_off_its_site_Å": 0.05, "largest_move_of_a_host_atom_Å": 0.31, "the_cell's_moment_μB": 0, "highest_filled_orbital": {"eV": 0.27, "percent_on_the_guest": 6}, "lowest_empty_orbital": {"eV": 6.51, "percent_on_the_guest": 1}}}}, "DD-RSH-CAM": {"moments_and_shares": "Hirshfeld's and Voronoi's, in our DFT code", "nearest_atoms_of_the_replaced_atom_Å": {"N": [1.89, 1.89, 1.89, 1.9]}, "by_charge": {"+2": {"nearest_atoms_Å": {"N": [2.16, 2.21, 2.22, 2.32]}, "guest_off_its_site_Å": 0.13, "largest_move_of_a_host_atom_Å": 0.41, "the_cell's_moment_μB": 3, "moment_on_the_guest_μB": 0.21, "highest_filled_orbital": {"eV": -0.2, "percent_on_the_guest": 4}, "lowest_empty_orbital": {"eV": 2.32, "percent_on_the_guest": 9}}, "+1": {"nearest_atoms_Å": {"N": [2.17, 2.22, 2.22, 2.24]}, "guest_off_its_site_Å": 0.14, "largest_move_of_a_host_atom_Å": 0.4, "the_cell's_moment_μB": 2, "moment_on_the_guest_μB": 0.14, "highest_filled_orbital": {"eV": 0.03, "percent_on_the_guest": 5}, "lowest_empty_orbital": {"eV": 2.54, "percent_on_the_guest": 9}}, "0": {"nearest_atoms_Å": {"N": [2.17, 2.18, 2.23, 2.24]}, "guest_off_its_site_Å": 0.12, "largest_move_of_a_host_atom_Å": 0.45, "the_cell's_moment_μB": 1, "moment_on_the_guest_μB": 0.07, "highest_filled_orbital": {"eV": 0.12, "percent_on_the_guest": 5}, "lowest_empty_orbital": {"eV": 3.0, "percent_on_the_guest": 8}}, "-1": {"nearest_atoms_Å": {"N": [2.18, 2.18, 2.18, 2.24]}, "guest_off_its_site_Å": 0.05, "largest_move_of_a_host_atom_Å": 0.31, "the_cell's_moment_μB": 0, "highest_filled_orbital": {"eV": 0.24, "percent_on_the_guest": 6}, "lowest_empty_orbital": {"eV": 7.39, "percent_on_the_guest": 1}}}}}, "structure": {"host": {"relaxed_in": "r²SCAN", "relaxed_by": "our DFT code", "cell": {"a": 3.107, "c": 4.979}, "sites": [["Al", "2b", "1/3", "2/3", 0], ["N", "2b", "1/3", "2/3", 0.3816]], "starting_structure": "a measured one from the Crystallography Open Database"}, "defect_in_r²SCAN": {"supercell_vectors_Å": [[7.768, 2.691, -4.979], [-1.554, 8.072, -4.979], [7.768, 2.691, 4.979]], "the_16_nearest_atoms_from_the_guest_by_charge_Å": {"0": [["N", -1.78, -1.12, -0.58], ["N", 1.79, -1.12, -0.58], ["N", 0.0, 2.11, -0.64], ["N", 0.0, -0.09, 2.24], ["N", 0.0, -0.09, -2.91], ["Al", -1.6, -1.02, -2.41], ["Al", 1.61, -1.02, -2.41], ["Al", 0.0, 1.76, -2.53], ["Al", 1.64, 2.67, 0.13], ["Al", -1.63, 2.69, 0.12], ["Al", -3.16, -0.13, 0.1], ["Al", 0.0, 1.7, 2.67], ["Al", 3.17, -0.13, 0.1], ["Al", -1.55, -0.99, 2.63], ["Al", 1.56, -0.99, 2.63], ["Al", -1.59, -2.8, 0.09]], "-1": [["N", -1.83, -1.04, -0.65], ["N", -0.01, 2.1, -0.65], ["N", 1.82, -1.05, -0.65], ["N", 0.0, 0.0, 2.25], ["N", -0.01, 0.0, -2.98], ["Al", -1.61, -0.92, -2.47], ["Al", -0.01, 1.85, -2.47], ["Al", 1.6, -0.92, -2.47], ["Al", 1.55, 2.74, 0.04], ["Al", -1.6, -2.71, 0.04], ["Al", 3.16, -0.03, 0.04], ["Al", 1.6, -2.72, 0.04], ["Al", 1.56, -0.9, 2.6], ["Al", -0.01, 1.81, 2.6], ["Al", -1.57, -0.9, 2.6], ["Al", -1.56, 2.76, 0.04]]}}}, "notes": {"on all the methods": ["Charges from +3 to −1 were calculated, in a supercell of 64 atoms whose images lie 9.6 Å apart. There, at one mean-value k-point, away from Γ, VASP relaxed 28 defect structures with PBEsol, and then, with r²SCAN, the best at each charge that the defect held. A relaxation stops, often at its first step in the second functional, once it is predicted to gain under 4 meV more in the first or 8 meV in the second (16 after its first step), and that gain is counted. One that runs out of steps may have up to 50 meV left. The size correction (after Kumagai and Oba) uses a static permittivity of 7.8 to 9.2 by axis. Of the structures in PBEsol, 4 began from random distortions, at a charge of −1. Where PBEsol left other forms near the best there, the lowest few were relaxed in r²SCAN too. Last, two in PBEsol began from the best structure of a nearby charge. That stage found no clearly lower state that is counted.", "Only the nearest neighbours are listed, so longer bonds may be left out.", "Every value leaves out spin–orbit coupling, which in r²SCAN hardly changes the host's gap.", "The host was relaxed with its symmetry kept. On a coarser k-mesh that both codes took, VASP's gap with the supercell's PAW files differs from our DFT code's in HSE06 by −0.013 eV (−0.2%), and in DD-RSH-CAM by −0.056 eV (−0.9%). The conduction-band bottom is set by our DFT code's gap, so depths below it from VASP's cells would change by as much against VASP's own.", "DD-RSH-CAM's share of exact exchange comes from the electronic permittivity in r²SCAN, and wasn't made self-consistent. Fitted to the screening in the random-phase approximation on r²SCAN's bands, its inverse range is 1.43 Å⁻¹.", "The search can still miss a lower structure. In 91 settled defects of a random sample, twelve further random starting structures at each charge that they held lowered the least energy at some Fermi level by over 0.1 eV in 11, in r²SCAN's first supercell. The median of those falls was 0.4 eV (17% of the gap), and the largest 1.9 eV. Counting unstable charges too, 27 of 424 states fell by over 0.1 eV. This record's values include no such further random structures.", "To scale any error here, 0.1 eV is 1.8% of this crystal's gap in HSE06. The tests and other runs of ours that the methods' notes cite mostly used earlier builds of the programs."], "on r²SCAN": ["Aligned by the mean electrostatic potential, HSE06's valence-band top lies 0.65 eV below r²SCAN's, and its conduction-band bottom 0.04 eV above r²SCAN's, whose gap is 4.91 eV with the supercell's settings. Unless it is said below, a deep level stays put while those edges move, so its depth changes by that edge's shift.", "With r²SCAN, VASP also relaxed the states that are stable or nearly so in a larger supercell, of 156 atoms whose images lie 12.3 Å apart, and corrected them likewise. That changed their energies by 0.00 eV at 0 with the hole trapped and −0.02 eV at −1. The results include those changes, while the structures and the relaxation that follows a capture are the first cell's. Any other charge takes the change of the nearest one that was repeated without a trapped carrier. Counting from the valence-band top, the first cell alone gave (0/−1) at 1.44 eV.", "At the level (0/−1) the hole is localised on a single N (one with 3 Al and 1 Ca neighbours). Its energy is taken from the orbital that it empties, in the distorted cell with that orbital filled, since r²SCAN would spread it out, and moves with the valence-band top from r²SCAN to HSE06. It isn't known whether the defect can turn positive, since no starting structure put a second hole into the first one's distortion.", "At a charge of −1, it has 4 N at 2.20 to 2.25 Å, where Al had 4 N at 1.89 Å. At a charge of 0 the defect has the localised hole. 64% of its orbital is on one N, with 11% on one Ca and 6% on another N nearby. The first N's 3 bonds to Al, of 1.82 Å, lengthen by 0.08 Å, and its bond to Ca, of 2.20 Å, hardly changes.", "At a charge of 0 the defect can capture an electron from the conduction-band bottom, which frees 4.17 eV. The atoms then move, by 1.3 amu^½ Å in mass-weighted distance, and give 0.74 eV to phonons, so the emission peaks at 3.43 eV. Of that relaxation, 0.26 eV is the correction for the cell's size, mostly for the ions' polarisation beyond it. The motion and its forces are only those within the cell. By the forces that set off that motion, the phonons' mean energy is 76 meV, and so the Huang–Rhys factor is 9.7. That makes the band 0.56 eV wide at half its height in the cold, and 0.59 eV at 300 K. The two states' parabolas cross 4.0 eV up, which is the classical barrier to capture without light. Any error in HSE06's gap passes into these energies. Stiff modes rule the phonons' mean energy, so the Huang–Rhys factor is a lower bound. In our tests of an earlier version of this method in GaN, emission peaks were 0.15 to 0.9 eV too low, or 4 to 26% of its gap.", "These further numbers aren't settled. A state at a charge of +2 isn't counted, since this method can't put a further, loosely held hole on the same footing as the trapped first one. If it is counted, then by r²SCAN's own states, at +3, +2, +1, 0 and −1, without the trapped one, (+2/0) lies 0.10 eV above the valence-band top. A carrier in a wide orbital is counted from its band edge there, and moves with it from r²SCAN to HSE06. The energy of so spread a hole depends on the cell. At its one k-point, the perfect crystal's highest filled level lies 0.10 eV below the valence-band top.", "N₂ is taken as no richer than at 1000 K and 1 bar, and all else is at 0 K. With the Fermi level less than 0.80 eV below the conduction-band bottom its energy is below zero, so it would form until it had pushed the Fermi level back.", "The supercell's shape and volume were held, and the strain around this Ca reaches its images, so the formation energies may be too high or too low.", "HSE06 often makes so wide a gap too narrow, by a few tenths of an eV or, in the widest, by over 2 eV, so levels may lie further from one edge or both than is given, and one just inside the true gap may be missed. The edges' error also passes into the formation energies of charged states, and of those with a shallow or localised carrier.", "The chemical potentials rest on energies at 0 K in r²SCAN, by our DFT code, of the elements, the host and any competing phases, each relaxed within its symmetry and searched for lower magnetic states in small cells. Those phases were picked from lists of known and predicted crystals by earlier calculations and learned potentials' estimates, so one may have been missed. Unmeasured cells that seem to be only the host with a little of the guest weren't counted.", "The potentials depend on a compound of which our lists have no measured structure. If it isn't really so stable, the defect would usually cost less."], "on HSE06": ["Our DFT code then relaxed the perfect cell and six of the defect's structures in HSE06, on the same lattice. The perfect cell's atoms hardly moved. The valence-band top and the gap of 5.60 eV are HSE06's by our DFT code for the crystal's own cell, whose atoms were relaxed likewise, but on a k-mesh and with its symmetry kept. That hardly changed the gap.", "At each structure's end our DFT code searched for a lower electronic state, with the net spin free. The atoms were held in that search, so it can miss a state that is lower only once they have moved. For the states that count it found none more than 0.03 eV lower.", "With r²SCAN, VASP also relaxed the states that are stable or nearly so in a larger supercell, of 156 atoms whose images lie 12.3 Å apart, and corrected them likewise. That changed their energies by 0.00 eV at 0 and −0.02 eV at −1. HSE06 wasn't run in that cell, and its energies at those charges are given the same changes. Any other charge takes the change of the nearest one that was repeated without a trapped carrier. Where its own hole is spread and not trapped, that state takes the change of the one without it.", "As the Fermi level rises through the gap, the defect's charge goes from +1 to 0, then −1. (+1/0) lies 0.47 eV above the valence-band top and 5.13 eV below the conduction-band bottom. (0/−1) lies 1.01 eV above the valence-band top and 4.59 eV below the conduction-band bottom.", "Counting from the valence-band top, the study from r²SCAN's energies, in the same gap, has (0/−1) at 1.43 eV. That study's energy at a charge of 0 isn't plain r²SCAN's, whose self-interaction tends to spread a carrier. The trapped hole's energy is taken from its orbital, as calculated in the same structure without that carrier.", "At a charge of −1, it has 4 N at 2.17 to 2.23 Å, where Al had 4 N at 1.89 Å. At a charge of 0, with one unpaired electron and 64% of the atoms' spin on one N, it has 4 N at 2.16 to 2.24 Å, where Al had 4 N at 1.89 Å. At a charge of +1, with two unpaired electrons and 65% of the atoms' spin on two N, it has 4 N at 2.15 to 2.24 Å, where Al had 4 N at 1.89 Å.", "The defect's own relaxation in HSE06 gained 0.08 eV at +3, 0.04 eV at +2, 0.26 eV at +1, 0.15 eV at 0 and 0.01 eV at −1. With self-interaction taken out, the study in r²SCAN traps a hole 1.43 eV from the valence-band top, at a charge of 0. Methods can differ by half an eV or more on such a carrier, even on one structure.", "At a charge of 0 the defect can capture an electron from the conduction-band bottom, which frees 4.59 eV. The atoms then move, by 1.4 amu^½ Å in mass-weighted distance, and give 0.75 eV to phonons, so the emission peaks at 3.84 eV. Of that relaxation, 0.22 eV is the correction for the cell's size, mostly for the ions' polarisation beyond it. The motion and its forces are only those within the cell. By the forces that set off that motion, the phonons' mean energy is 75 meV, and so the Huang–Rhys factor is 9.9. That makes the band 0.56 eV wide at half its height in the cold, and 0.59 eV at 300 K. The two states' parabolas cross 4.9 eV up, which is the classical barrier to capture without light. Any error in HSE06's gap passes into these energies. Stiff modes rule the phonons' mean energy, so the Huang–Rhys factor is a lower bound. This hybrid's light, as it's calculated here, wasn't checked against measurement.", "No starting structure put a second hole into the first one's distortion, so a state with two may lie lower than any here, which would deepen its level or add one.", "HSE06 often makes so wide a gap too narrow, by a few tenths of an eV or, in the widest, by over 2 eV, so levels may lie further from one edge or both than is given, and one just inside the true gap may be missed.", "The search can miss holes that are trapped on separate anions, and the hybrid was given a further start for them only where its notes say so, on one choice of atoms. So a state with several holes may lie lower than any here, by some tenths of an eV or more, which would move or add levels on the valence band's side."], "on DD-RSH-CAM": ["Our DFT code then relaxed the perfect cell and six of the defect's structures in DD-RSH-CAM, on the same lattice. The perfect cell's atoms hardly moved. The valence-band top and the gap of 6.40 eV are DD-RSH-CAM's by our DFT code for the crystal's own cell, whose atoms were relaxed likewise, but on a k-mesh and with its symmetry kept. That hardly changed the gap. DD-RSH-CAM's share of exact exchange falls from 100% at short range to 24% at long range, which is the inverse of the crystal's electronic permittivity, and is half way between at 0.3 Å.", "At each structure's end our DFT code searched for a lower electronic state, with the net spin free. The atoms were held in that search, so it can miss a state that is lower only once they have moved. For the states that count it found none more than 0.03 eV lower.", "With r²SCAN, VASP also relaxed the states that are stable or nearly so in a larger supercell, of 156 atoms whose images lie 12.3 Å apart, and corrected them likewise. That changed their energies by 0.00 eV at 0 and −0.02 eV at −1. DD-RSH-CAM wasn't run in that cell, and its energies at those charges are given the same changes. Any other charge takes the change of the nearest one that was repeated without a trapped carrier. Where its own hole is spread and not trapped, that state takes the change of the one without it.", "As the Fermi level rises through the gap, the defect's charge goes from +2 to +1, then 0, then −1. (+2/+1) lies 0.48 eV above the valence-band top and 5.91 eV below the conduction-band bottom. (+1/0) lies 1.15 eV above the valence-band top and 5.25 eV below the conduction-band bottom. (0/−1) lies 1.69 eV above the valence-band top and 4.70 eV below the conduction-band bottom.", "Counting from the valence-band top, the study from r²SCAN's energies, in HSE06's gap of 5.6 eV, has (0/−1) at 1.43 eV. That puts (0/−1) 4.17 eV below HSE06's conduction-band bottom. That study's energy at a charge of 0 isn't plain r²SCAN's, whose self-interaction tends to spread a carrier. The trapped hole's energy is taken from its orbital, as calculated in the same structure without that carrier.", "At a charge of −1, it has 4 N at 2.18 to 2.24 Å, where Al had 4 N at 1.89 Å. At a charge of 0, with one unpaired electron and 70% of the atoms' spin on one N, it has 4 N at 2.17 to 2.24 Å, where Al had 4 N at 1.89 Å. At a charge of +1, with two unpaired electrons and 69% of the atoms' spin on two N, it has 4 N at 2.17 to 2.24 Å, where Al had 4 N at 1.89 Å. At a charge of +2, with three unpaired electrons and 68% of the atoms' spin on three N, it has 4 N at 2.16 to 2.32 Å, where Al had 4 N at 1.89 Å.", "The defect's own relaxation in DD-RSH-CAM gained 0.13 eV at +3, 0.33 eV at +2, 0.41 eV at +1, 0.01 eV at 0 and 0.01 eV at −1. With self-interaction taken out, the study in r²SCAN traps a hole 1.43 eV from the valence-band top, at a charge of 0. Methods can differ by half an eV or more on such a carrier, even on one structure.", "At a charge of 0 the defect can capture an electron from the conduction-band bottom, which frees 4.70 eV. The atoms then move, by 1.4 amu^½ Å in mass-weighted distance, and give 0.90 eV to phonons, so the emission peaks at 3.80 eV. Of that relaxation, 0.22 eV is the correction for the cell's size, mostly for the ions' polarisation beyond it. The motion and its forces are only those within the cell. By the forces that set off that motion, the phonons' mean energy is 77 meV, and so the Huang–Rhys factor is 12. That makes the band 0.62 eV wide at half its height in the cold, and 0.65 eV at 300 K. The two states' parabolas cross 4.0 eV up, which is the classical barrier to capture without light. Any error in DD-RSH-CAM's gap passes into these energies. Stiff modes rule the phonons' mean energy, so the Huang–Rhys factor is a lower bound. This hybrid's light, as it's calculated here, wasn't checked against measurement.", "No starting structure put a second hole into the first one's distortion, so a state with two may lie lower than any here, which would deepen its level or add one.", "The search can miss holes that are trapped on separate anions, and the hybrid was given a further start for them only where its notes say so, on one choice of atoms. So a state with several holes may lie lower than any here, by some tenths of an eV or more, which would move or add levels on the valence band's side."]}, "run_times": ["HSE06 single point, with a search for lower states, in our DFT code (64 atoms): 76 s on 8 vCPUs (AMD EPYC).", "HSE06 relaxation, with a search for lower states, in our DFT code, 3 runs (64 atoms): 37 to 315 s each on 8 vCPUs (AMD EPYC).", "HSE06 band edges of the host in our DFT code, 2 runs (4 atoms): 5 to 7 s each on 16 vCPUs (AMD EPYC, Intel Xeon).", "HSE06 relaxation of the host's own cell in our DFT code (4 atoms): 16 s on 8 vCPUs (Intel Xeon).", "HSE06 relaxation, with a search for lower states, in our DFT code, 4 runs (64 atoms): 13 to 24 s each on one H200.", "DD-RSH-CAM single point, with a search for lower states, in our DFT code (64 atoms): 127 s on 8 vCPUs (AMD EPYC).", "DD-RSH-CAM relaxation, with a search for lower states, in our DFT code (64 atoms): 60 s on 8 vCPUs (AMD EPYC).", "DD-RSH-CAM band edges of the host in our DFT code (4 atoms): 6 s on 16 vCPUs (AMD EPYC).", "DD-RSH-CAM relaxation of the host's own cell in our DFT code (4 atoms): 20 s on 8 vCPUs (Intel Xeon).", "DD-RSH-CAM relaxation, with a search for lower states, in our DFT code, 6 runs (64 atoms): 21 to 46 s each on one H200.", "HSE06 single point, with a search for lower states, in our DFT code (64 atoms): 8 s on one H200.", "DD-RSH-CAM single point, with a search for lower states, in our DFT code (64 atoms): 21 s on one H200.", "HSE06 single point of a reference in our DFT code, 2 runs (1 atoms): 12 to 14 s each on 8 vCPUs (AMD EPYC).", "r²SCAN single point, with a search for lower states, in our DFT code, 3 runs (64 atoms): 32 to 42 s each on 8 vCPUs (AMD EPYC).", "r²SCAN single point of a reference in our DFT code, 2 runs (1 atoms): 3 s each on 8 vCPUs (AMD EPYC)."]}